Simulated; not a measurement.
{"formula": "Sc2W4Ga3C3", "space_group": "C2/c", "property": "electric field gradients and quadrupole couplings", "method": {"name": "r²SCAN", "program": "dft", "known_error": "In our tests on 74 crystals, 83 quadrupole couplings of various elements lay typically 10% from the measured ones, and within 25% four times in five, though small ones can be far off."}, "notes": ["The gradients are for atoms at rest. Vzz is the tensor's principal value of largest size. A coupling is the size of eQVzz/h, for the isotope's tabulated quadrupole moment Q (Stone, IAEA, INDC(NDS)-0833, 2021). A site's number counts its element's sites in the structure's order.", "Spin–orbit coupling is left out, which can move the gradients at and beside W. In our tests it moved some heavy elements' by next to nothing, and Bi's in Bi₂Se₃ by over half.", "We haven't compared a gradient at W1 and W2 with measurement, so the known error doesn't cover it."], "caution": "Some of these results are doubtful; see the notes after them.", "values": {"sites": {"Sc": {"Vzz_1e21_V_per_m2": -1.06, "asymmetry": 0.63, "isotope": "45Sc", "quadrupole_coupling_size_MHz": 5.63, "highest_NQR_line_MHz": 1.16}, "W1": {"Vzz_1e21_V_per_m2": 4.64, "asymmetry": 0.78}, "W2": {"Vzz_1e21_V_per_m2": 4.94, "asymmetry": 0.91}, "Ga1": {"Vzz_1e21_V_per_m2": -12.3, "asymmetry": 0.32, "Vzz_axis": "at 89° to its shortest bond (to Ga)", "isotope": "69Ga", "quadrupole_coupling_size_MHz": 50.7, "highest_NQR_line_MHz": 25.8}, "Ga2": {"Vzz_1e21_V_per_m2": -12.3, "asymmetry": 0.35, "Vzz_axis": "at 89° to its shortest bond (to Ga)", "isotope": "69Ga", "quadrupole_coupling_size_MHz": 50.8, "highest_NQR_line_MHz": 25.9}, "C1": {"Vzz_1e21_V_per_m2": 1.24, "asymmetry": 0.34}, "C2": {"Vzz_1e21_V_per_m2": -1.0, "asymmetry": 0.4}}}, "structure": {"cell": {"a": 9.334, "b": 5.409, "c": 13.701, "beta": 103.85}, "sites": [["Sc", "8f", 0.0414, 0.0807, 0.8898], ["W", "8f", 0.1111, 0.4069, 0.08], ["W", "8f", 0.227, 0.4217, 0.4201], ["Ga", "4e", 0, 0.4645, 0.25], ["Ga", "8f", 0.226, 0.1393, 0.2516], ["C", "4c", 0.25, 0.25, 0], ["C", "8f", 0.0832, 0.2494, 0.4998]], "relaxed_in": "r²SCAN", "starting_structure": "a calculated one from the Open Quantum Materials Database"}, "ground_state": {"method": "r²SCAN", "program": "dft", "energy_above_hull_meV_per_atom": 28, "magnetic_order": "none"}, "notes_on_the_results": {"notes": ["By Löwdin's projections, Ga1's p orbital along the axis of Vzz holds 1.04 electrons, and the two across it 0.72 each on average; Ga2's p orbital along the axis of Vzz holds 1.04 electrons, and the two across it 0.73 each on average. These counts move charge from anions to cations, so they compare only between sites with like neighbours, and to about 0.03 electron. In our tests such counts followed large changes of a gradient, but not always those of about 10%.", "At Sc, W1, W2, C1 and C2, a coarser mesh of k-points may change the gradient by up to a quarter, or by 0.04 × 10²¹ V/m² where it is small.", "Where the asymmetry is near 1, Vzz's sign and axis say little."]}, "run_times": {"this_property": ["r²SCAN single point with electric field gradients, 2 runs (24 atoms): 27 s (300 k-points) and 74 s (576 k-points) on 16 vCPUs (Intel Xeon).", "r²SCAN single point (24 atoms, 300 k-points): 62 s on 16 vCPUs (Intel Xeon).", "Together these used 43 vCPU-minutes."]}}